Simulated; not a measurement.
{"reaction": "ZnCl(OEt) → Zn(OEt) + Cl", "what": "Loss of Cl from chloro(ethoxo)zinc as a radical, in the gas", "ligands": {"OEt": "ethoxo"}, "about": "Each species is calculated as one uncharged molecule in vacuum, in its lowest form found, whatever its form in a real solid, liquid or vapour. Molecules are chosen to fill series, and some have never been made.", "series": ["Loss of X from Zn(OEt)X as a radical, in the gas", "Loss of Cl from ZnClZ as a radical, in the gas"], "method": {"program": "The DFT code, in Gaussian basis sets, with all electrons and scalar relativity (X2C).", "structures": "Shapes, conformers and spins were searched with the learned potential OrbMol-v2. The lowest few of each spin were then relaxed in PBE0-D3(BJ), which also gave the harmonic vibrations. That used x2c-TZVPPall on C and H, and the energies' basis on other atoms.", "energies": "Single points on those structures, each with a search for lower electronic states, in x2c-TZVPPall (quadruple zeta from K on) with added diffuse functions, and with no counterpoise correction. Open shells are unrestricted, and so is a singlet where that lowers it. Each species has the spin that is lowest in ωB97M-V, which is the main method. ωB97M(2) is a double hybrid.", "CCSD(T)": "On restricted Hartree–Fock orbitals, in x2c-TZVPPall, plus MP2's change on going to x2c-QZVPPall with added diffuse functions. Hf to Hg instead have cc-pwCVTZ-PP and cc-pwCVQZ-PP, with core potentials. The valence is correlated, with any shells just under it, and the rest is frozen. It isn't extrapolated to a complete basis.", "thermal_terms": "An ideal gas at 1 bar, of rigid rotors with PBE0-D3(BJ)'s unscaled harmonic vibrations. The entropy of modes under about 100 cm⁻¹ is damped by Grimme's formula. Only one conformer counts, so entropies and free energies of floppy molecules are rough. All the methods share these terms, and the spin–orbit shift.", "charges_and_bond_orders": "Intrinsic charges and spin populations come from the DFT code's own form of intrinsic atomic orbitals, and bond orders are Wiberg–Mayer indices in similar orbitals.", "spin_orbit_coupling": "Only degenerate radicals' first-order lowering is counted, from their PBE0 orbitals, or for a free atom from the DFT code's built-in PBE atom."}, "check_against_measurements": "On 36 measured main-group bond enthalpies (nearly all to H, halogens or alkyls, and none of them to Ga or In), ωB97M-V is off by a mean of 10 kJ/mol (3.1%), and passes the marks that were set beforehand. Its changes between like molecules are 18% off, and 40 of the 40 clear ones have the right sign. The other methods' mean errors are PBE0-D3(BJ) 4.7% on 39, r²SCAN-D4 5.4% on 39, ωB97M(2) 3.3%, CCSD(T) 3.3% on 38. Cases that the two ωB97M functionals were probably fitted to don't count for those.", "check_of_the_search": "Of 139 random reactions that were searched again, with 2.5 times the effort and other random starts, 0 of 263 species and 2 of 32 saddles came out over 4 kJ/mol lower. The largest fall in a barrier was 41 kJ/mol (13%). The reaction enthalpies moved by a mean of 0.1 kJ/mol (0.04%). That leaves out 1 whose repeat hadn't ended.", "products_less_reactants": {"enthalpy_at_298_K_kJ_per_mol": {"ωB97M-V": 440.1, "PBE0-D3(BJ)": 431.0, "r²SCAN-D4": 433.3, "ωB97M(2)": 436.8, "CCSD(T)": 439.8}, "agreement": "The 5 values agree on its sign. They span 9 kJ/mol, or 2% of ωB97M-V's.", "its_parts_kJ_per_mol": {"ωB97M-V electronic energy": 447.2, "spin–orbit shift": -3.7, "PBE0-D3(BJ) zero-point energy": -5.3, "heating to 298 K": 1.9}, "PBE0-D3(BJ)_entropy_at_298_K_J_per_mol_K": 131, "ωB97M-V_Gibbs_energy_at_1_bar_kJ_per_mol": {"298 K": 401, "500 K": 374, "700 K": 346}, "D3(BJ)_dispersion's_part_of_PBE0's_value_kJ_per_mol": 3.9}, "the_broken_bond_in_PBE0-D3(BJ)": {"ligand": "Cl", "distances_Å": {"Zn–Cl": 2.067}, "bond_order": 0.52, "relaxed_force_constant_N_per_m": 267, "ligand's_intrinsic_charge_e": -0.67, "ligand's_Bader_charge_e": -0.57, "electronic_energy_to_part_the_unrelaxed_fragments_kJ_per_mol": 442, "their_relaxation_afterwards_kJ_per_mol": {"the rest": -5, "the ligand": 0}}, "ceilings_on_the_rate": {"method": "A rough ceiling, as no path was searched: the equilibrium constant, times the rate at which the two products would rejoin if every collision of hard spheres 5 Å across did so, and at most kT/h. A barrier to rejoining, a change of spin or the need to line up makes the real rate lower, perhaps by powers of ten. It's the forward rate alone, in the high-pressure limit, so a small molecule at a reactor's pressure can be far slower, and a surface far faster. The rates aren't checked against measurements, and an error of 10 kJ/mol changes one 8-fold at 300 °C. The methods share their entropies, whose error can be tenfold too, and isn't in the spread.", "200 °C": {"log10_of_the_rate_per_s": {"ωB97M-V": -31.8, "PBE0-D3(BJ)": -30.8, "r²SCAN-D4": -31.0, "ωB97M(2)": -31.4, "CCSD(T)": -31.7}, "spread_across_methods_in_powers_of_ten": 1.0, "in_ωB97M-V": {"set_by": "the products' parting", "ΔH_kJ_per_mol": 440, "log10_of_the_prefactor_of_exp(−ΔH/RT)_per_s": 16.8}}, "300 °C": {"log10_of_the_rate_per_s": {"ωB97M-V": -23.3, "PBE0-D3(BJ)": -22.5, "r²SCAN-D4": -22.7, "ωB97M(2)": -23.0, "CCSD(T)": -23.3}, "spread_across_methods_in_powers_of_ten": 0.8, "in_ωB97M-V": {"set_by": "the products' parting", "ΔH_kJ_per_mol": 440, "log10_of_the_prefactor_of_exp(−ΔH/RT)_per_s": 16.8}}, "400 °C": {"log10_of_the_rate_per_s": {"ωB97M-V": -17.3, "PBE0-D3(BJ)": -16.6, "r²SCAN-D4": -16.8, "ωB97M(2)": -17.1, "CCSD(T)": -17.3}, "spread_across_methods_in_powers_of_ten": 0.7, "in_ωB97M-V": {"set_by": "the products' parting", "ΔH_kJ_per_mol": 440, "log10_of_the_prefactor_of_exp(−ΔH/RT)_per_s": 16.8}}}, "species": [{"species": "ZnCl(OEt)", "name": "chloro(ethoxo)zinc", "formula": "C2H5ClOZn", "spin": "singlet", "starts_relaxed": {"by the learned potential": 32, "by DFT, until clearly higher": 2}, "in_PBE0-D3(BJ)": {"bonds_to_the_centre": [{"ligand": "Cl", "count": 1, "distances_Å": {"Zn–Cl": 2.067}, "bond_order": 0.52, "relaxed_force_constant_N_per_m": 267, "ligand's_intrinsic_charge_e": -0.67}, {"ligand": "OEt", "count": 1, "distances_Å": {"Zn–O": 1.756}, "bond_order": 0.47, "relaxed_force_constant_N_per_m": 358, "ligand's_intrinsic_charge_e": -0.7}], "angles_degrees": {"Cl–Zn–O": [175]}, "centre's_charge_e": {"intrinsic": 1.38, "Bader": 1.16}, "dipole_moment_D": 1.94, "highest_filled_level_eV": -7.68, "orbital_gap_eV": 6.54, "zero_point_energy_kJ_per_mol": 186.4, "entropy_at_298_K_J_per_mol_K": 363, "strongest_harmonic_infrared_bands_[cm⁻¹,km/mol]": [[646, 58], [1161, 183], [3000, 82], [3038, 29], [3092, 43]], "atoms_Å": "Zn 0.000 0.000 0.000; Cl -0.786 0.848 1.714; C 2.882 -0.549 -0.859; C 1.851 -0.722 -1.954; O 0.530 -0.781 -1.481; H 3.897 -0.537 -1.264; H 2.816 -1.363 -0.133; H 2.734 0.402 -0.332; H 2.046 -1.657 -2.493; H 1.950 0.093 -2.683"}}, {"species": "Zn(OEt)", "name": "ethoxozinc", "formula": "C2H5OZn", "spin": "doublet", "⟨S²⟩_in_ωB97M-V": 0.754, "starts_relaxed": {"by the learned potential": 24, "by DFT, until clearly higher": 2}, "in_PBE0-D3(BJ)": {"bonds_to_the_centre": [{"ligand": "OEt", "count": 1, "distances_Å": {"Zn–O": 1.822}, "bond_order": 0.49, "relaxed_force_constant_N_per_m": 233, "ligand's_intrinsic_charge_e": -0.75}], "centre's_charge_e": {"intrinsic": 0.75, "Bader": 0.59}, "centre's_intrinsic_spin_population": 0.74, "dipole_moment_D": 1.4, "highest_filled_level_eV": -6.11, "orbital_gap_eV": 3.06, "zero_point_energy_kJ_per_mol": 181.2, "entropy_at_298_K_J_per_mol_K": 328, "strongest_harmonic_infrared_bands_[cm⁻¹,km/mol]": [[1096, 31], [1139, 86], [1396, 31], [2978, 90], [3097, 50]], "atoms_Å": "Zn 0.000 0.000 0.000; C 1.031 -0.327 -3.110; C 0.623 -1.548 -2.308; O 0.748 -1.379 -0.925; H 0.982 -0.524 -4.184; H 2.050 -0.027 -2.858; H 0.364 0.516 -2.897; H -0.399 -1.843 -2.585; H 1.272 -2.389 -2.585"}}, {"species": "Cl", "name": "chlorine atom", "formula": "Cl", "smiles": "[Cl]", "spin": "doublet", "⟨S²⟩_in_ωB97M-V": 0.752}], "run_times": ["search over shapes, conformers and spins, with the learned potential OrbMol-v2, 2 runs (9 to 10 atoms): 24 to 42 s each on 4 vCPUs (AMD EPYC).", "PBE0-D3(BJ) relaxations and vibrations, in the DFT code, 3 runs (1 to 10 atoms): 5 to 176 s each on 4 vCPUs (AMD EPYC, Intel Xeon).", "single points in four functionals, with PBE0's charges and bond orders, in the DFT code, 3 runs (1 to 10 atoms): 7 to 81 s each on 4 vCPUs (AMD EPYC, Intel Xeon).", "CCSD(T) in a triple-zeta basis, and MP2 in a quadruple-zeta one, in the DFT code (10 atoms): 66 s on 16 vCPUs (AMD EPYC).", "CCSD(T) in a triple-zeta basis, and MP2 in a quadruple-zeta one, in the DFT code (9 atoms): 187 s on 8 vCPUs (AMD EPYC).", "CCSD(T) in a triple-zeta basis, and MP2 in a quadruple-zeta one, in the DFT code (1 atoms): 4 s on 4 vCPUs (AMD EPYC).", "PBE0-D3(BJ) single points of the two unrelaxed fragments, in the DFT code (9 atoms): 9 s on 4 vCPUs (AMD EPYC)."]}